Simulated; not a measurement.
{"formula": "CaAg2GeF8", "space_group": "P2/m", "property": "lattice thermal conductivity", "of": {"temperature_K": 300}, "method": {"name": "harmonic phonons by finite displacements in r²SCAN", "program": "Our DFT code for the forces and phonopy 4.13 for the interpolation, with our own scripts for the force constants and sums", "known_error": "In our tests of r²SCAN, 11 of 136 crystals with a measured structure had an imaginary mode, and in 7 crystals whose lowest mode was at 20i to 73i cm⁻¹, VASP's lay within 9 cm⁻¹ of it."}, "notes": ["Wavevectors q are in the reciprocal axes of the conventional cell.", "The remaining notes are on the crystal's structure and ground state.", "r²SCAN puts Cu's and Ag's filled d levels too high, so such a compound's gap is typically 1 to 2 eV too narrow, and can close."], "values": {"conductivity_W_per_m_K": null}, "structure": {"cell": {"a": 4.639, "b": 6.728, "c": 5.682, "beta": 93.51}, "sites": [["Ag", "2i", 0, 0.2645, 0], ["Ca", "1g", 0.5, 0, 0.5], ["Ge", "1h", 0.5, 0.5, 0.5], ["F", "2m", 0.119, 0, 0.2562], ["F", "2n", 0.1779, 0.5, 0.312], ["F", "4o", 0.3626, 0.3023, 0.6807]], "relaxed_in": "r²SCAN", "starting_structure": "a calculated one from the Alexandria database"}, "ground_state": {"method": "r²SCAN", "program": "our DFT code", "energy_above_hull_meV_per_atom": 81, "magnetic_order": "none"}, "notes_on_the_results": {"notes": ["No conductivity was calculated, since the Boltzmann equation needs every phonon to be real.", "There are imaginary modes at 8 of the 8 wavevectors that were calculated. The lowest calculated mode is 88i cm⁻¹ at q = (1/2, 1/2, 0). It has 52% of its kinetic energy on F and 47% on Ca, and moves the atoms mostly along a. So the crystal would distort at 0 K, unless zero-point motion prevents it. Heat can make such a structure stable, which harmonic phonons can't show."]}, "run_times": {"this_property": ["Our DFT code, r²SCAN single point (12 atoms, 160 k-points): 13 s on 4 vCPUs (AMD EPYC).", "Our DFT code, r²SCAN single point, 103 runs: from 6 s (12 atoms, 160 k-points) to 35 s (24 atoms, 80 k-points) on 16 vCPUs, summing to 28 min.", "Our DFT code, r²SCAN DFPT permittivity and Born charges with their ground state (12 atoms, 80 k-points, further k-points of its own for the field's response): 25 s on 16 vCPUs (AMD EPYC).", "phonopy, phonon spectrum and thermal properties from given force constants (12 atoms): 8 s on 4 vCPUs (Intel Xeon).", "phonopy, phonon density of states from given force constants (12 atoms): 3 s on 4 vCPUs (Intel Xeon).", "Together these used 7.6 vCPU-hours."]}}